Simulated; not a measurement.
{"formula": "PtGe3P2", "space_group": "P1", "property": "Bader charges", "method": {"name": "r²SCAN, with Bader's analysis of the density", "program": "our DFT code", "known_error": "In our tests on over 100 crystals, our DFT code's and VASP's mean charges of an element differed by 0.01 e in the median, and by about 0.3 e at most, in perchlorates, where our DFT code's match a calculation with all the electrons."}, "notes": ["Sites are numbered by element in the order of the structure's list, and are given only where an element's atoms differ by 0.05 e or more.", "A Bader charge is not an oxidation state: in a salt it's usually smaller, and in an alloy it also counts how the atoms share the space.", "Our own script averages the atoms' charges, and gives any maximum of the density on a bond between two like atoms of a non-metal or metalloid to those atoms.", "The values leave out spin–orbit coupling."], "caution": "The crystal's structure or ground state is in some doubt; see the notes after the results.", "structure": {"cell": {"a": 5.017, "b": 5.652, "c": 8.308, "alpha": 91.63, "beta": 93.28, "gamma": 108.49}, "sites": [["Pt", "1a", 0, 0, 0], ["Pt", "1a", 0.1477, 0.2831, 0.4434], ["Ge", "1a", 0.2032, 0.7261, 0.8415], ["Ge", "1a", 0.3245, 0.0293, 0.2495], ["Ge", "1a", 0.5024, 0.2961, 0.6769], ["Ge", "1a", 0.7044, 0.6121, 0.1135], ["Ge", "1a", 0.8173, 0.8826, 0.5189], ["Ge", "1a", 0.8197, 0.2447, 0.1978], ["P", "1a", 0.3332, 0.3879, 0.9247], ["P", "1a", 0.4353, 0.6684, 0.3334], ["P", "1a", 0.6516, 0.968, 0.7687], ["P", "1a", 0.9486, 0.5424, 0.6035]], "relaxed_in": "r²SCAN", "starting_structure": "a calculated one from the Alexandria database"}, "values": {"mean_charges_e": {"Pt": -0.6, "Ge": 0.54, "P": -0.51}, "charges_of_unlike_sites_e": {"Ge1": 0.66, "Ge2": 0.48, "Ge3": 0.62, "Ge4": 0.47, "Ge5": 0.69, "Ge6": 0.33}, "mean_basin_volumes_Å3": {"Pt": 21.2, "Ge": 16.6, "P": 20.1}}, "ground_state": {"method": "r²SCAN", "program": "our DFT code", "energy_above_hull_meV_per_atom": 81, "magnetic_order": "none"}, "notes_on_the_results": {"notes": ["The remaining notes are on the crystal's structure and ground state.", "In r²SCAN, a gap as narrow as this crystal's is often half the real one, or less."]}, "run_times": {"this_property": ["Our DFT code, r²SCAN single point with Bader charges (12 atoms, 180 k-points): 18 s on 16 vCPUs (AMD EPYC)."]}}